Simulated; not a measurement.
{"formula": "Ti2NiRuSb2", "space_group": "I-42d", "property": "large polarons", "method": {"name": "r²SCAN, by Fröhlich's model and Feynman's solution of it, from the band masses, the Born charges and the vibrations at Γ", "program": "dft", "known_error": "In our tests on six simple semiconductors and halides, the electrons' coupling lay within 20% of the value that follows from measurements in five (listed by Devreese, arXiv:cond-mat/0004497) and was half of it in CuCl (whose measured phonon we took from memory), and holes, edges of d or f bands and compounds of Pb, Bi or Po weren't tested."}, "notes": ["Spin–orbit coupling is left out. Where an edge is made of the levels of Sb, other than s levels, it can change that carrier's mass severalfold, and the other values change with the mass.", "Masses are in electron masses, at the polar phonons' energy from each band edge, and α is the Fröhlich coupling. The model leaves out short-range forces, which can trap a carrier whatever its α.", "Here k is in the reciprocal vectors of the cell that is given."], "caution": "Some of these results are doubtful; see the notes after them.", "structure": {"cell": {"a": 6.019, "c": 12.003}, "sites": [["Ti", "8d", 0.2546, 0.25, 0.125], ["Ni", "4a", 0, 0, 0], ["Ru", "4b", 0, 0, 0.5], ["Sb", "8d", 0.7622, 0.25, 0.125]], "relaxed_in": "r²SCAN", "starting_structure": "a calculated one from the Open Quantum Materials Database"}, "values": {"electron_frohlich_coupling": 0.332, "electron_polaron_binding_meV": 12, "electron_polaron_mass_m_e": 1.1, "hole_frohlich_coupling": 0.29, "hole_polaron_binding_meV": 10, "hole_polaron_mass_m_e": 0.92, "mean_longitudinal_polar_phonon_meV": 36}, "ground_state": {"method": "r²SCAN", "program": "dft", "energy_above_hull_meV_per_atom": 0, "magnetic_order": "none"}, "notes_on_the_results": {"notes": ["ε∞ is 19.72 and ε₀ is 29.3, and 1/ε∞ − 1/ε₀, as a mean over directions, is 0.0166. The longitudinal polar modes that screen most lie at about 36 meV.", "Electrons, at a point near k = (0, 0, 0.74): the conductivity mass is 1.1, and α uses ⟨√m⟩² = 1.0. Summed over the polar modes, α is 0.33, and with a mean phonon of 36 meV the length √(ħ/2mω) is 10.1 Å. The polaron is bound by 11.9 meV, and its mass is 1.1.", "Holes, at Γ: the conductivity mass is 0.87, and α uses ⟨√m⟩² = 0.80. Summed over the polar modes, α is 0.29, and with a mean phonon of 36 meV the length √(ħ/2mω) is 11.6 Å. The polaron is bound by 10.4 meV, and its mass is 0.92.", "Each band within 0.12 eV of an edge is calculated out to 0.4 Å⁻¹ from it, and interpolated smoothly between the calculated directions. The conductivity mass is from the carriers' mean squared speed in those bands, by Boltzmann's weights. Their kT is set to two fifths of the phonons' energy, so that a parabolic band's current would be carried at that energy.", "For the coupling and the range of masses, a band is taken as a parabola in each direction, which understates α and the polaron's mass where it flattens further out. Where it doesn't reach the phonons' energy, the parabola is fitted where it comes nearest to that, and is rough. In the coupling, a split-off band counts by its Boltzmann factor at 300 K, or is left out if it's over 0.04 eV away and flat in some direction. A polaron's mass is the conductivity mass times the factor that Feynman's whole solution gives for the ellipsoid that best fits its band.", "With so narrow a calculated gap, ε∞ and a light band's mass can be far off, and the polarons' values with them.", "The remaining notes are on the crystal's structure and ground state.", "Without spin–orbit coupling, a narrow gap in r²SCAN of a compound of Sb, Te, Hg or Tl can be too wide as well as too narrow."]}, "run_times": {"this_property": ["r²SCAN DFPT Γ-point phonons, permittivity and Born charges with their ground state (12 atoms, 200 k-points, further k-points of its own for the field's response): 89 s on 16 vCPUs (AMD EPYC).", "r²SCAN single point with band energies, 3 runs (12 atoms, 5×5×5 k-mesh): from 18 s (bands at 1 k-point) to 40 s (bands at 49 k-points) on 4 vCPUs (AMD EPYC), summing to 94 s.", "Together these used 30 vCPU-minutes."]}}